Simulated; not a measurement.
{"formula": "BaCaAuTe3", "space_group": "Cmcm", "property": "electric field gradients and quadrupole couplings", "method": {"name": "r²SCAN+rVV10", "program": "dft", "known_error": "In our tests on 74 crystals, 83 quadrupole couplings of various elements lay typically 10% from the measured ones, and within 25% four times in five, though small ones can be far off."}, "notes": ["Spin–orbit coupling is left out, which can move the gradients at and beside Au and Te. In our tests it moved some heavy elements' by next to nothing, and Bi's in Bi₂Se₃ by over half."], "caution": "Some of these results are doubtful; see the notes after them.", "values": {"sites": null}, "structure": {"cell": {"a": 4.52, "b": 14.639, "c": 11.653}, "sites": [["Ba", "4c", 0, 0.2449, 0.25], ["Ca", "4a", 0, 0, 0], ["Au", "4c", 0, 0.5337, 0.25], ["Te", "4c", 0, 0.9271, 0.25], ["Te", "8f", 0, 0.3539, 0.5584]], "relaxed_in": "r²SCAN+rVV10", "starting_structure": "a calculated one from the Alexandria database"}, "ground_state": {"method": "r²SCAN+rVV10", "program": "dft", "energy_above_hull_meV_per_atom": 92, "magnetic_order": "none"}, "notes_on_the_results": {"notes": ["The gradients are for atoms at rest. Vzz is the tensor's principal value of largest size, in 10²¹ V/m², and η its asymmetry. C_Q is the size of eQVzz/h, for ¹⁹⁷Au, which has spin 3/2 and Q = +547 mb (Stone, IAEA, INDC(NDS)-0833, 2021). A site's number counts its element's sites in the structure's order. None is given as a value, since a gradient at Au didn't settle.", "The gradient at Au didn't settle, since its Vzz of about −2.37 changes by 0.60 on a coarser mesh of k-points.", "Vzz at other sites: Ba −3.17 (with η = 0.95, so of unsure sign), Ca −0.36, Te1 +26.6 (with η = 0.91, so of unsure sign), Te2 +35.7.", "At another element's site that isn't called unsure, a coarser mesh of k-points may change the gradient by up to a quarter, or by 0.04 × 10²¹ V/m² where it is small."]}, "run_times": {"this_property": ["r²SCAN+rVV10 single point with electric field gradients, 2 runs (12 atoms, 800 eV cutoff): 95 s (288 k-points) and 1.8 min (576 k-points) on 16 vCPUs (Intel Xeon)."]}}